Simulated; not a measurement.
{"series": "Loss of Et from AsEtₙ as a radical, in the gas", "what_changes": "the number of ligands, n", "about": "These values are gathered from the members' own records, and the series may have further members that aren't given here. A pair of members is compared in the methods that have both. The methods disagree on it if two put it in opposite orders, each by more than any stated margin, and it's otherwise too close to tell if one is within that margin. Signs are counted likewise. A percentage is null where the mean size is within the margin. Agreement between methods doesn't show that they're right.", "quantities": [{"quantity": "the reaction's enthalpy at 298 K, in kJ/mol", "methods_and_checks": ["Single points, in Gaussian bases, on PBE0-D3(BJ) structures, with shared vibrational and spin–orbit terms. CCSD(T) is in a triple-zeta basis, with MP2's correction to quadruple zeta. A member may never have been made. The check that follows covers only the members that are marked as within it. On 36 measured main-group bond enthalpies (nearly all to H, halogens or alkyls, and none of them to Ga or In), ωB97M-V is off by a mean of 10 kJ/mol (3.1%), and passes the marks that were set beforehand."], "members": [{"member": "AsEt3", "note": "It's within the check.", "ωB97M-V": 258.6, "PBE0-D3(BJ)": 252.0, "r²SCAN-D4": 234.8, "ωB97M(2)": 268.8, "CCSD(T)": 263.3}, {"member": "AsEt2", "note": "It's within the check.", "ωB97M-V": 239.8, "PBE0-D3(BJ)": 235.8, "r²SCAN-D4": 222.7, "ωB97M(2)": 245.8, "CCSD(T)": 237.9}, {"member": "AsEt", "note": "It's within the check.", "ωB97M-V": 221.8, "PBE0-D3(BJ)": 222.9, "r²SCAN-D4": 213.0, "ωB97M(2)": 224.1, "CCSD(T)": 214.1}], "agreement": {"margin": 4.0, "all methods": {"on_each_member's_sign": {"agree": 3, "disagree": 0}, "on_each_pair's_order": {"agree": 3, "disagree": 0}}, "PBE0-D3(BJ) against ωB97M-V": {"on_each_member's_sign": {"agree": 3, "disagree": 0}, "on_each_pair's_order": {"agree": 3, "disagree": 0}, "mean_difference": -3.17, "mean_absolute_difference_as_percent_of_the_mean_size": 1.6, "mean_absolute_difference_in_changes_between_members_as_percent_of_their_mean_size": 20.9}, "r²SCAN-D4 against ωB97M-V": {"on_each_member's_sign": {"agree": 3, "disagree": 0}, "on_each_pair's_order": {"agree": 3, "disagree": 0}, "mean_difference": -16.6, "mean_absolute_difference_as_percent_of_the_mean_size": 6.9, "mean_absolute_difference_in_changes_between_members_as_percent_of_their_mean_size": 40.8}, "ωB97M(2) against ωB97M-V": {"on_each_member's_sign": {"agree": 3, "disagree": 0}, "on_each_pair's_order": {"agree": 3, "disagree": 0}, "mean_difference": 6.17, "mean_absolute_difference_as_percent_of_the_mean_size": 2.6, "mean_absolute_difference_in_changes_between_members_as_percent_of_their_mean_size": 21.5}, "CCSD(T) against ωB97M-V": {"on_each_member's_sign": {"agree": 3, "disagree": 0}, "on_each_pair's_order": {"agree": 3, "disagree": 0}, "mean_difference": -1.63, "mean_absolute_difference_as_percent_of_the_mean_size": 2.0, "mean_absolute_difference_in_changes_between_members_as_percent_of_their_mean_size": 33.7}}}, {"quantity": "the length of the bond that breaks, in Å", "methods_and_checks": ["Relaxed in PBE0-D3(BJ), in the DFT code. On 33 measured gas-phase bond lengths, PBE0-D3(BJ) is off by a mean of 0.009 Å (0.5%), and passes the marks that were set beforehand."], "members": [{"member": "AsEt3", "PBE0-D3(BJ)": 1.973}, {"member": "AsEt2", "PBE0-D3(BJ)": 1.972}, {"member": "AsEt", "PBE0-D3(BJ)": 1.969}]}]}